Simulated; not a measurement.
{"formula": "Mg3In2Sn3", "space_group": "C2", "property": "orbital make-up of the electronic states", "method": {"name": "r²SCAN, with Löwdin's projections of the states", "program": "our DFT code", "known_error": "In our tests on 61 crystals, our DFT code and VASP agreed within 0.05 eV on a centre and 1 point on a share nine times in ten, but another choice of orbitals often changes a share by 10 to 60% of itself, and typically moves a centre by 0.1 eV, or by 0.3 for an early metal's d and 0.7 for a metal's p."}, "notes": ["Our DFT code projects the states on free atoms' orbitals, made orthogonal by Löwdin's method, and our own script averages over energy, so counts and shares are approximate.", "A shell's centre is the mean energy of the middle 80% of its filled states, over all its element's atoms, and its marks are the means around their 10% and 90% points. Its count includes its share of the bonds, so a formally empty shell has one too.", "Energies are from the Fermi level, and states are counted down to −17 eV. A shell may have gaps between its marks, so its centre is a mean and needn't be a level. Weight in a distant band can pull a mark far out, and the centre too.", "Densities of states are of both spins, and are converged to about 5%, except beside narrow peaks and in dips. Those at the Fermi level are averaged over about 0.1 eV, so beside a steep edge they take in its tail.", "The rest of the states lies in shells that aren't named, such as most elements' outer s, or in no orbital, as between the atoms. Most metals' empty p shells aren't projected on, so their neighbours' counts and shares take in part of that weight.", "These states are calculated without spin–orbit coupling, which would split In 5p and Sn 5p.", "The remaining notes are on the crystal's structure and ground state.", "r²SCAN puts grey tin, the reference for Sn, about 0.1 eV per atom too far below white tin, the metal (against the real difference in Mehl et al., arXiv:2010.07168). So a metal's formation energy can be about 0.1 eV too high for each Sn atom, as our fit to measured intermetallics also finds, with a wide scatter. That changes its energy above the hull only where elemental Sn is a competing phase."], "values": {"filled_shells": {"In 5s": {"electrons_per_atom": 1.5, "centre_eV": -5.01, "lower_mark_eV": -8.5, "upper_mark_eV": -1.3}, "In 5p": {"electrons_per_atom": 2.3, "centre_eV": -3.29, "lower_mark_eV": -8.3, "upper_mark_eV": -0.6}, "Sn 5s": {"electrons_per_atom": 1.7, "centre_eV": -6.97, "lower_mark_eV": -9.5, "upper_mark_eV": -2.2}, "Sn 5p": {"electrons_per_atom": 2.9, "centre_eV": -2.89, "lower_mark_eV": -6.8, "upper_mark_eV": -0.6}}, "states_at_the_fermi_level_per_eV_per_atom": 0.4, "mean_states_per_eV_per_atom_in_ranges_from_the_fermi_level": {"−1.5 to 0 eV": 0.41, "−0.3 to 0 eV": 0.36, "0 to 0.3 eV": 0.44, "0 to 1.5 eV": 0.47}, "shares_at_the_fermi_level_percent": {"Sn 5p": 43, "In 5p": 23, "In 5s": 8, "Sn 5s": 6, "the rest": 19}, "states_at_the_fermi_level_per_eV_per_atom_of_its_element": {"In 5s": 0.13, "In 5p": 0.37, "Sn 5s": 0.069, "Sn 5p": 0.46}}, "structure": {"cell": {"a": 7.181, "b": 9.631, "c": 5.825, "beta": 96.78}, "sites": [["Mg", "2a", 0, 0, 0], ["Mg", "4c", 0.1726, 0.3009, 0.199], ["In", "4c", 0.2345, 0.1981, 0.7074], ["Sn", "2b", 0, 0.9217, 0.5], ["Sn", "4c", 0.1071, 0.5291, 0.7718]], "relaxed_in": "r²SCAN", "starting_structure": "a calculated one from the Alexandria database"}, "ground_state": {"method": "r²SCAN", "program": "our DFT code", "energy_above_hull_meV_per_atom": 149, "magnetic_order": "none"}, "notes_on_the_results": {"notes": ["Within 1.5 eV of the Fermi level the density of states, per eV and atom and averaged over about 0.1 eV, is highest (0.50) at +1.15 eV. Within 1.5 eV of the Fermi level it is lowest (0.33) at −0.30 eV.", "The remaining notes are on the crystal's structure and ground state.", "Another structure of this formula, one from Alexandria in space group Immm, lies 52 meV per atom below the crystal."]}, "run_times": {"this_property": ["Our DFT code, r²SCAN single point with density of states (8 atoms, 6×6×6 k-mesh, 12×12×12 k-mesh for the density of states): 2.4 min on 16 vCPUs (Intel Xeon)."]}}